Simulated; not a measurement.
{"film": "hydrogenated amorphous silicon carbonitride (SiCN:H) with 21% H", "guest": "Bi", "method": "Plane-wave PAW DFT in our DFT code, at Γ, in fixed periodic cells with one added atom of the guest. Many starts were proposed by a learned potential, and r²SCAN found every structure here, with a cutoff of 330 eV, coarse grids and a held total spin. Energies are single points at those structures, with a free spin and the program's search for lower electronic states, in r²SCAN, r²SCAN+rVV10 and PBEsol at 570 eV, and in HSE06 and DD-PBE0 at 510 eV. (The cutoffs are smooth, and the program's warnings quote their upper ends, 10% higher.) Another method may prefer another site, spin or path than r²SCAN's. DD-PBE0 is PBE0 with 1/ε∞ of exact exchange, here 0.23. A full shell with a wide gap was tested for a magnetic state only in r²SCAN. There is no spin–orbit coupling, and no thermal or zero-point term. A cell's highest filled and lowest empty Kohn–Sham levels are given where they lie at the guest, shifted for its images, which can put them outside the gap.", "cells": "The film is modelled by 5 periodic cells, with no surface, which were chosen from 12 for a low energy and a wide gap. Each was built from chosen groups, with no dangling bond, by Wooten, Winer and Weaire's bond switching on our own rough springs, at a chosen 2.35 g/cm³, so its chemistry is assumed, and a deposited film has more defects. The learned potential PET-MAD-S 1.6 then relaxed each, with or without a brief anneal, and kept whichever of 60 or more local disturbances lowered it, and r²SCAN+rVV10 relaxed it to zero stress. This record uses 2 of them. Once relaxed, the first has one twofold N.", "check_against_measurements": "We found no measured energy of solution or charge level to check these against. Ten ions' bonds in silica, two silicate glasses and As₂Se₃ were a mean of 3.7% from those in X-ray absorption, and mostly too long, which missed our mark of 3%. The measured ions have compensating charges nearby, which these lack, and six are in a glass of another composition.", "known_errors": "Cells scatter by a median 0.14 eV, and in 10 trials another seed's first search moved the stablest energy by a mean of 0.15 eV (each about 6% of a typical one), and at worst by 0.65 eV. In cells four times as large, 9 energies at charge +1 moved by a mean of 0.02 eV (about 1%), 16 at +2 by 0.10 eV (2%), and 10 at higher charges by 0.25 eV (5%), and at worst by 0.53 eV. About a tenth of charged sites have a potential that is centred away from the guest, and can be further off. VASP's r²SCAN, at the same structures, differed from 21 energies of solution by a mean of 0.04 eV (1.5%). A search twice as hard found a site over 0.1 eV lower for 16 of 81 charges, and ended that much higher for 3. Real films have rarer and deeper sites, and other defects, than a few small cells do, and their density may differ.", "film_alone": {"atoms_in_a_cell": {"Si": 46, "N": 32, "C": 26, "H": 28}, "density_g_per_cm3": 2.51, "r²SCAN_permittivity_at_Γ_as_a_median_of_three_cells": {"static": 7.48, "optical": 4.29}, "gap_at_Γ_eV": {"r²SCAN": 3.16, "r²SCAN+rVV10": 3.14, "PBEsol": 2.68, "HSE06": 3.91, "DD-PBE0": 4.5}, "flaws_summed_over_these_cells": {"N with 2 bonds": 1, "C with 5 bonds": 1, "Si with 5 bonds": 1, "N with 4 bonds": 1}}, "definitions": "An energy of solution is that of moving one atom from its own crystal (rhombohedral Bi, relaxed in each semilocal method on a dense mesh), or from the vacuum, to the lowest site found in a cell. Any electrons go to or from the middle of that method's gap. A real contact sets another Fermi level, and each eV higher adds the charge × 1 eV, so a negative energy needn't mean that the metal dissolves. A charge is the whole cell's, and needn't be the guest's oxidation state. Its images are corrected by Kumagai and Oba's scheme. Charges from −1 to +4 were tried. A learned potential relaxed over 100 starts in a cell, in its voids and its bonds, and at each charge r²SCAN relaxed the lowest few and some others. The guest replaces no atom, so a slow reaction with the film could end lower. A charge has values only if r²SCAN leaves no loose electron, hole or spin in the film in at least half of the cells, though the film's own bonds may take up or give a pair of electrons. A level under 0 or over the gap lies in a band. Two of the film's atoms count as bonded up to 0.33 Å over their covalent radii's sum, unless both are Si, Ge, B or P and they share two or more N, O or C neighbours. A bond is listed as broken or made only if their distance also changes by over 0.5 Å, and a metal's contacts with metals, Si or Ge aren't listed.", "stablest_charge_at_mid-gap": {"r²SCAN": "−1", "r²SCAN+rVV10": "−1", "PBEsol": "−1", "HSE06": "+1", "DD-PBE0": "+1"}, "references'_moments_μB": {"the_free_atom": 3.0}, "mean_charge_levels_over_the_valence_edge_eV": {"r²SCAN": {"+3/+2": -0.37, "+2/+1": 0.07, "+1/−1": 1.57}, "r²SCAN+rVV10": {"+3/+2": -0.35, "+2/+1": 0.08, "+1/−1": 1.55}, "PBEsol": {"+3/+2": -0.25, "+2/+1": -0.08, "+1/−1": 1.33}, "HSE06": {"+3/+2": 0.08, "+2/+1": 0.53, "+1/−1": 2.11}, "DD-PBE0": {"+3/+2": 0.38, "+2/+1": 0.83, "+1/−1": 2.4}}, "methods_agree_on": {"the_stablest_charge": false, "the_sign_from_its_crystal": true, "the_sign_from_the_free_atom": true}, "charges_with_no_value": {"+4": "In r²SCAN a hole lies in the film, or in a new bond between its anions, in most or all of the cells."}, "doubts": ["Some of these results are doubtful; see the notes after them."], "notes_on_the_results": {"doubts": ["No lower charge than the stablest was tried.", "At charge −1 in cell 2, the guest binds to or undoes a flaw of the cell's own (N with 4 bonds), which may hold some of the charge, and may be rarer in a real film.", "At charge 0 in cell 1, in r²SCAN, r²SCAN+rVV10, PBEsol, HSE06 and DD-PBE0, much of the spin lies in the film, away from the guest.", "At charge 0 in cell 1, the guest binds to or undoes a flaw of the cell's own (C with 5 bonds), which may hold some of the charge, and may be rarer in a real film.", "At charge 0 in cell 1, the film ends 0.73 eV lower in r²SCAN once the guest is taken out again, and that gain isn't counted.", "At charge 0 in cell 2, the guest binds to or undoes a flaw of the cell's own (N with 4 bonds), which may hold some of the charge, and may be rarer in a real film.", "At charge +1 in cell 1, the guest binds to or undoes a flaw of the cell's own (C with 5 bonds), which may hold some of the charge, and may be rarer in a real film.", "At charge +1 in cell 1, the film ends 0.73 eV lower in r²SCAN once the guest is taken out again, and that gain isn't counted.", "At charge +1 in cell 2, the guest binds to or undoes a flaw of the cell's own (N with 4 bonds), which may hold some of the charge, and may be rarer in a real film.", "At charge +1, the cells' sites rank quite differently in PBEsol than in r²SCAN, so the mean there is probably too high, and its levels unsure.", "At charge +2 in cell 1, the guest binds to or undoes a flaw of the cell's own (C with 5 bonds), which may hold some of the charge, and may be rarer in a real film.", "At charge +2 in cell 1, the film ends 0.73 eV lower in r²SCAN once the guest is taken out again, and that gain isn't counted.", "At charge +3 in cell 1, the guest binds to or undoes a flaw of the cell's own (C with 5 bonds), which may hold some of the charge, and may be rarer in a real film.", "At charge +3 in cell 1, the film ends 0.73 eV lower in r²SCAN once the guest is taken out again, and that gain isn't counted."]}, "run_times": ["the guest's starting places, by geometry alone, 2 runs: 11 s each on 4 vCPUs (AMD EPYC 9755).", "relaxations with a learned potential, and not DFT, 24 runs (133 atoms): 4 to 31 s each on one shared H100.", "relaxations at each charge, in r²SCAN at the searches' cutoff, in our DFT code, 2 runs (133 atoms): 167 to 170 s each on one H100.", "single points in r²SCAN, then r²SCAN+rVV10, then PBEsol, with the search for lower states, in our DFT code, 12 runs (132 to 133 atoms): 62 to 294 s each on 8 vCPUs (AMD EPYC, AMD EPYC 9755).", "single points in HSE06, then DD-PBE0, with the search for lower states, in our DFT code, 2 runs (132 atoms): 12 s each on one H200.", "relaxations of the film with the guest taken out, in r²SCAN at the searches' cutoff, in our DFT code, 2 runs (132 atoms): 468 to 472 s each on 4 vCPUs (AMD EPYC 9755).", "single points in r²SCAN, with the search for lower states, in our DFT code, 2 runs (132 atoms): 77 to 190 s each on 8 vCPUs (AMD EPYC 9755).", "single points in HSE06, then DD-PBE0, with the search for lower states, in our DFT code, 10 runs (133 atoms): 14 to 57 s each on one H100.", "the free atom in r²SCAN, in our DFT code (1 atoms): 50 s on 8 vCPUs (AMD EPYC).", "the free atom in r²SCAN+rVV10, in our DFT code (1 atoms): 84 s on 8 vCPUs (AMD EPYC).", "the free atom in PBEsol, in our DFT code (1 atoms): 26 s on 8 vCPUs (AMD EPYC).", "the free atom in HSE06, in our DFT code (1 atoms): 40 s on 8 vCPUs (AMD EPYC).", "the free atom in DD-PBE0, in our DFT code (1 atoms): 44 s on 8 vCPUs (AMD EPYC 9755).", "the guest's own crystal, relaxed in r²SCAN, in our DFT code (2 atoms): 26 s on 8 vCPUs (AMD EPYC).", "the guest's own crystal, relaxed in r²SCAN+rVV10, in our DFT code (2 atoms): 35 s on 8 vCPUs (AMD EPYC).", "the guest's own crystal, relaxed in PBEsol, in our DFT code (2 atoms): 16 s on 8 vCPUs (AMD EPYC)."]}